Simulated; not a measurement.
{"formula": "Y3BiS2", "space_group": "P-3m1", "property": "electric field gradients and quadrupole couplings", "method": {"name": "r²SCAN", "program": "dft", "known_error": "In our tests on 74 crystals, 83 quadrupole couplings of various elements lay typically 10% from the measured ones, and within 25% four times in five, though small ones can be far off."}, "notes": ["The gradients are for atoms at rest. Vzz is the tensor's principal value of largest size. A coupling is the size of eQVzz/h, for the isotope's tabulated quadrupole moment Q (Stone, IAEA, INDC(NDS)-0833, 2021, and for Bi arXiv:2503.19488). A site's number counts its element's sites in the structure's order. The gradients are calculated with harder PAW data than usual, which can change the gradients at elements other than Bi by about a tenth.", "Spin–orbit coupling is left out, which can move the gradients at and beside Bi. In our tests it moved some heavy elements' by next to nothing, and Bi's in Bi₂Se₃ by over half."], "caution": "Some of these results are doubtful; see the notes after them.", "values": {"sites": {"Y1": {"Vzz_1e21_V_per_m2": 1.51, "asymmetry": 0.0}, "Y2": {"Vzz_1e21_V_per_m2": 0.15, "asymmetry": 0.0}, "Bi": {"Vzz_1e21_V_per_m2": 3.64, "asymmetry": 0.0, "Vzz_axis": "along c", "isotope": "209Bi", "quadrupole_coupling_size_MHz": 37.1, "highest_NQR_line_MHz": 6.19}, "S": {"Vzz_1e21_V_per_m2": -1.27, "asymmetry": 0.0, "isotope": "33S", "quadrupole_coupling_size_MHz": 2.13, "highest_NQR_line_MHz": 1.07}}}, "structure": {"cell": {"a": 4.091, "c": 10.04}, "sites": [["Y", "1a", 0, 0, 0], ["Y", "2d", "1/3", "2/3", 0.3022], ["Bi", "1b", 0, 0, 0.5], ["S", "2d", "1/3", "2/3", 0.8473]], "relaxed_in": "r²SCAN", "starting_structure": "a calculated one from the Open Quantum Materials Database"}, "ground_state": {"method": "r²SCAN", "program": "dft", "energy_above_hull_meV_per_atom": 67, "magnetic_order": "none"}, "notes_on_the_results": {"notes": ["By Löwdin's projections, Bi's p orbital along the axis of Vzz holds 1.33 electrons, and the two across it 1.30 each on average. These counts move charge from anions to cations, so they compare only between sites with like neighbours, and to about 0.03 electron. In our tests an imbalance of under 0.2 electron followed the gradient poorly.", "At Y1, Y2 and S, a coarser mesh of k-points may change the gradient by up to a quarter, or by 0.04 × 10²¹ V/m² where it is small."]}, "run_times": {"this_property": ["r²SCAN single point with electric field gradients (6 atoms, 3,087 k-points, 800 eV cutoff): 19 s on 16 vCPUs (AMD EPYC).", "r²SCAN single point with electric field gradients (6 atoms, 1,701 k-points, 800 eV cutoff): 30 s on 4 vCPUs (AMD EPYC).", "r²SCAN single point (6 atoms, 576 k-points): 10 s on 4 vCPUs (AMD EPYC).", "Together these used 7.7 vCPU-minutes."]}}